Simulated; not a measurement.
{"formula": "RbSrScF6", "space_group": "Imma", "property": "band gap", "method": {"name": "HSE06, without phonons or spin–orbit coupling, but for the values that name the coupling", "program": "dft"}, "notes": ["Coordinates of k are in the reciprocal axes of the conventional cell."], "values": {"band_gap_eV": 8.33, "gap_type": "direct", "valence_top_at": "Γ", "conduction_bottom_at": "Γ", "least_direct_gap_eV": 8.33, "band_gap_with_spin_orbit_eV": 8.32}, "structure": {"cell": {"a": 7.651, "b": 7.917, "c": 10.476}, "sites": [["Rb", "4e", 0, 0.25, 0.5973], ["Sr", "4a", 0, 0, 0], ["Sc", "4c", 0.25, 0.25, 0.25], ["F", "4e", 0, 0.25, 0.1794], ["F", "4e", 0, 0.25, 0.8778], ["F", "16j", 0.216, 0.0729, 0.382]], "relaxed_in": "r²SCAN", "starting_structure": "a calculated one from the Alexandria database"}, "ground_state": {"method": "r²SCAN", "program": "dft", "energy_above_hull_meV_per_atom": 69, "band_gap_eV": 6.78, "magnetic_order": "none"}, "notes_on_the_results": {"notes": ["The valence bands are as high at the zone-boundary point k = (0, 0, 1), to within 0.01 eV.", "The gap with spin–orbit coupling is HSE06's, less the 0.01 eV that the coupling takes from the gap in r²SCAN on this structure."], "on_the_method": {"known_error": "In our tests on 19 halides to which it gave over 6 eV, HSE06 was 2 eV narrower than the measured gap on average."}}, "run_times": {"this_property": ["HSE06 single point with band energies (18 atoms, 16 k-points, bands at 3 k-points): 15 s on 16 vCPUs (Intel Xeon).", "r²SCAN+SOC single point with band energies (18 atoms, 3×3×3 k-mesh, with a search for the band edges over many further k-points): 12 s on 16 vCPUs (Intel Xeon).", "Together these used 7.2 vCPU-minutes.", "Of these, the runs added for a study of the band edges with spin–orbit coupling (methods run: r²SCAN+SOC) used 3.2 vCPU-minutes.", "A calculation may also rest on runs that weren't added for it."]}}